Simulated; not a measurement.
{"formula": "C24H16Mo3N4O9", "space_group": "C2", "property": "band gap", "method": {"name": "HSE06, without phonons or spin–orbit coupling, but for the values that name the coupling", "program": "dft", "known_error": "In our tests on 25 oxides of early transition metals to which it gave 2 to 4 eV, HSE06 missed the measured gap, mostly an edge of absorption, by 0.4 eV on average, and was usually too wide."}, "notes": ["Coordinates of k are in the reciprocal axes of the conventional cell."], "values": {"band_gap_eV": 3.33, "gap_type": "indirect", "valence_top_at": "zone-boundary point k = (1, 0, 0)", "conduction_bottom_at": "zone-boundary point k = (0, 0, 0.5)", "least_direct_gap_eV": 3.36, "least_direct_gap_at": "zone-boundary point k = (0, 0, 0.5)", "band_gap_with_spin_orbit_eV": 3.31}, "structure": {"cell": {"a": 14.959, "b": 9.612, "c": 10.152, "beta": 118.85}, "sites": [["N", "4c", 0.0271, 0, 0.3574], ["N", "4c", 0.155, 0.8698, 0.763], ["H", "4c", 0.0472, 0.4016, 0.3564], ["H", "4c", 0.0916, 0.5751, 0.0828], ["H", "4c", 0.0947, 0.3122, 0.0907], ["H", "4c", 0.1429, 0.416, 0.7672], ["H", "4c", 0.1834, -0.0059, 0.4609], ["H", "4c", 0.2045, 0.25, 0.4699], ["H", "4c", 0.1911, 0.7968, 0.1355], ["H", "4c", 0.2409, 0.6907, 0.8135], ["Mo", "2a", 0, 0.9505, 0], ["Mo", "4c", 0.0027, 0.7585, 0.3167], ["C", "4c", 0.0423, 0.289, 0.3577], ["C", "4c", 0.0546, 0.2262, 0.7045], ["C", "4c", 0.0582, 0.0795, 0.7022], ["C", "4c", 0.1174, 0.0621, 0.4161], ["C", "4c", 0.1283, 0.2068, 0.4189], ["C", "4c", 0.1475, 0.3036, 0.7658], ["C", "4c", 0.1546, 0.0104, 0.7634], ["C", "4c", 0.1623, 0.5167, 0.1262], ["C", "4c", 0.1634, 0.3737, 0.1298], ["C", "4c", 0.2388, 0.2375, 0.8199], ["C", "4c", 0.2433, 0.8033, 0.8147], ["C", "4c", 0.2451, 0.0897, 0.8201], ["O", "2b", 0, 0.7592, 0.5], ["O", "4c", 0.0303, 0.836, 0.8842], ["O", "4c", 0.0556, 0.6031, 0.7575], ["O", "4c", 0.1032, 0.0541, 0.1076], ["O", "4c", 0.1304, 0.7377, 0.3786]], "relaxed_in": "r²SCAN+rVV10", "starting_structure": "a measured one from the Crystallography Open Database"}, "ground_state": {"method": "r²SCAN+rVV10", "program": "dft", "energy_above_hull_meV_per_atom": 193, "band_gap_eV": 2.7, "magnetic_order": "none"}, "notes_on_the_results": {"notes": ["The gap with spin–orbit coupling is HSE06's, less the 0.02 eV that the coupling takes from the gap in r²SCAN on this structure."]}, "run_times": {"this_property": ["HSE06 single point with band energies (56 atoms, 18 k-points, bands at 5 k-points): 70 s on 32 vCPUs (AMD EPYC).", "r²SCAN single point, 2 runs (56 atoms): 17 s (18 k-points) and 30 s (60 k-points) on 16 vCPUs (AMD EPYC).", "r²SCAN single point with band energies, 3 runs (56 atoms, 18 k-points): from 18 s (bands at 17 k-points) to 39 s (bands at 55 k-points) on 16 vCPUs (AMD EPYC), summing to 87 s.", "r²SCAN+SOC single point with band energies (56 atoms, 18 k-points, with a search for the band edges over many further k-points): 2.5 min on 16 vCPUs (AMD EPYC).", "Together these used 1.9 vCPU-hours.", "Of these, the runs added for a study of the band edges with spin–orbit coupling (methods run: r²SCAN, r²SCAN+SOC) used 76 vCPU-minutes.", "A calculation may also rest on runs that weren't added for it."]}}